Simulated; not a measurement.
{"formula": "CuCoBrCl3", "space_group": "P1", "property": "magnetic ground state among collinear orders", "method": {"name": "r²SCAN+U+rVV10 (U = 2.3 eV on Co)", "program": "dft", "known_error": "On oxides and halides with a U in our tests, it told rightly whether a magnet has a net moment or is an antiferromagnet in 158 of 184, missed measured ordered moments by 0.3 μB on average, and gave an order to 10 of 11 that really have none. Its competing phases and elements may have used any of our builds. Put on one zero, their energies agreed within 0.13 meV per atom in nine of ten, but about one magnetic run in fifty ended in another state."}, "notes": ["The moments are spins alone, and a site's is that within a sphere whose radius is about 0.4 of its atom's shortest bond.", "A label such as Cl1 counts that element's sites, in the structure's order.", "r²SCAN binds monovalent Cu in halides too weakly against divalent Cu and the metal, by 0.3 to 0.5 eV for each Cu atom in our tests against measurement. So it makes the real CuCl, CuBr and CuI unstable, and halides with less Cu too stable."], "caution": "Some of these results are doubtful; see the notes after them.", "values": {"magnetic_order": "ferromagnetic", "kind_of_order_is_decided_in_this_method": false, "net_moment_μB_per_formula_unit": 4.0, "magnetisation_T": 0.31, "site_moments_μB": {"Cu": 0.56, "Co": 2.61, "Br": 0.13, "Cl1": 0.12, "Cl2": 0.12, "Cl3": 0.12}, "list_of_orders": [{"order": "parallel spins", "energy_meV_per_magnetic_atom": 0}, {"order": "spins opposed in all of the Co–Cu pairs at 3.60 Å, none at 3.64 Å, none at 3.81 Å and half of the Cu–Cu pairs at 5.80 Å", "energy_meV_per_magnetic_atom": 0.5}, {"order": "spins opposed in none of the Co–Cu pairs at 3.60 Å, none at 3.64 Å, all at 3.81 Å and none of the Cu–Cu pairs at 5.80 Å", "energy_meV_per_magnetic_atom": 0.9}, {"order": "Co opposed to Cu (spins opposed in all of the Co–Cu pairs at 3.60 Å, all at 3.64 Å, all at 3.81 Å and none of the Cu–Cu pairs at 5.80 Å)", "energy_meV_per_magnetic_atom": 3.5}]}, "structure": {"cell": {"a": 6.244, "b": 6.331, "c": 5.807, "alpha": 122.76, "beta": 122.63, "gamma": 88.74}, "sites": [["Cu", "1a", 0, 0, 0], ["Co", "1a", 0.7397, 0.2332, 0.4822], ["Br", "1a", 0.1208, 0.6173, 0.7757], ["Cl", "1a", 0.3536, 0.2996, 0.1858], ["Cl", "1a", 0.6771, 0.1569, 0.787], ["Cl", "1a", 0.8335, 0.8755, 0.1855]], "relaxed_in": "r²SCAN+U+rVV10 (U = 2.3 eV on Co)", "starting_structure": "a calculated one from the Open Quantum Materials Database"}, "ground_state": {"method": "r²SCAN+U+rVV10", "program": "dft", "energy_above_hull_meV_per_atom": 96}, "notes_on_the_results": {"notes": ["By their coarse meshes of k-points, the list's energies can be several meV off.", "The crystal's relaxation moved far from the starting structure.", "The magnetic order is undecided, since the lowest states are too close to rank with confidence. One of them has opposed spins and no net moment, and the values are for another.", "This is the lowest state found from 23 collinear starts. The list's distances and energies, per Cu or Co atom, are from rougher runs with fewer k-points, on the structure relaxed from parallel spins. With the two compared states relaxed and with the full k-points, the best other state (spins opposed in all of the Co–Cu pairs at 3.60 Å, none at 3.64 Å, all at 3.81 Å and half of Cu–Cu at 5.80 Å) lies 0.3 meV per Cu or Co atom higher. The gap depends on the order: in r²SCAN+U+rVV10 and on the same k-points, another state, with opposed spins and no net moment, has a gap that is 0.13 eV wider. The list leaves out further states, from +1.0 up.", "The electrons with a U may settle in several states, and this is the lowest that a search found in this cell.", "The crystal has moments on Cu, which has no U, and in our tests on such compounds the gap in r²SCAN+U+rVV10 was typically a third of HSE06's."]}}